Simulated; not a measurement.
{"formula": "CaPt5Si3", "space_group": "Cmcm", "property": "Bader charges", "method": {"name": "r²SCAN, with Bader's analysis of the density", "program": "our DFT code", "known_error": "In our tests on over 100 crystals, our DFT code's and VASP's mean charges of an element differed by 0.01 e in the median, and by about 0.3 e at most, in perchlorates, where our DFT code's match a calculation with all the electrons."}, "notes": ["Sites are numbered by element in the order of the structure's list, and are given only where an element's atoms differ by 0.05 e or more.", "A Bader charge is not an oxidation state: in a salt it's usually smaller, and in an alloy it also counts how the atoms share the space.", "Our own script averages the atoms' charges, and gives any maximum of the density on a bond between two like atoms of a non-metal or metalloid to those atoms.", "Electrons between the atoms, as in an electride, count as an atom's unless the density has a maximum there.", "The values leave out spin–orbit coupling."], "values": {"mean_charges_e": {"Ca": 1.52, "Pt": -1.06, "Si": 1.26}, "charges_of_unlike_sites_e": {"Pt1": -0.9, "Pt2": -1.17, "Pt3": -1.04, "Si1": 1.05, "Si2": 1.37}, "mean_basin_volumes_Å3": {"Ca": 14.5, "Pt": 21.5, "Si": 10.7}}, "structure": {"cell": {"a": 3.916, "b": 12.455, "c": 12.648}, "sites": [["Ca", "4c", 0, 0.1521, 0.25], ["Pt", "4a", 0, 0, 0], ["Pt", "8f", 0, 0.208, 0.5786], ["Pt", "8f", 0, 0.449, 0.1446], ["Si", "4c", 0, 0.8839, 0.25], ["Si", "8f", 0, 0.386, 0.5407]], "relaxed_in": "r²SCAN", "starting_structure": "a calculated one from the Alexandria database"}, "ground_state": {"method": "r²SCAN", "program": "our DFT code", "energy_above_hull_meV_per_atom": 81, "magnetic_order": "none"}, "run_times": {"this_property": ["Our DFT code, r²SCAN single point with Bader charges (18 atoms, 324 k-points): 42 s on 16 vCPUs (Intel Xeon)."]}}